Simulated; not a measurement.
{"formula": "HfSb", "space_group": "Cmcm", "property": "relaxed structure and formation energy", "method": {"name": "r²SCAN", "program": "dft", "known_error": "On compounds other than oxides and halides in our tests, it missed measured formation enthalpies by 0.06 eV per atom and volumes by 1.6% on average. Its competing phases and elements may have used one too. Put on one zero, their energies agreed within 0.13 meV per atom in nine of ten, but about one magnetic run in fifty ended in another state."}, "notes": ["A learned potential took the relaxation's first steps, and DFT finished it. No distortion of lower symmetry was looked for, except any that an order of spins or orbitals brings, so the crystal may be unstable against one.", "The values with spin–orbit coupling rest on a further run, with no atom moved. All the others leave it out.", "The hull is built from a list of measured and predicted phases of these elements, in the same method. Most of those were relaxed by a learned potential and then loosely by DFT, which in a few left the potential's cell as it was.", "In our tests the cohesive energies of 22 transition metals missed by 0.4 eV per atom on average, and a compound carries its elements' errors in proportion.", "The states at the Fermi level are averaged over about 0.1 eV.", "A label such as Hf1 counts that element's sites, in the structure's order.", "The formation energy is relative to hcp Hf and rhombohedral Sb."], "structure": {"cell": {"a": 3.79, "b": 10.405, "c": 13.959}, "sites": [["Hf", "4c", 0, 0.1162, 0.25], ["Hf", "8f", 0, 0.4289, 0.108], ["Sb", "4c", 0, 0.8281, 0.25], ["Sb", "8f", 0, 0.1419, 0.0491]], "relaxed_in": "r²SCAN", "before_relaxation": {"source": "a calculated one from the Materials Project", "space_group": "Cmcm", "cell": {"a": 3.783, "b": 10.401, "c": 13.953}, "sites": [["Hf", "4c", 0, 0.1152, 0.25], ["Hf", "8f", 0, 0.4287, 0.1081], ["Sb", "4c", 0, 0.8274, 0.25], ["Sb", "8f", 0, 0.1417, 0.0492]]}}, "values": {"formation_energy_eV_per_atom": -0.625, "energy_above_hull_meV_per_atom": 0, "cohesive_energy_eV_per_atom": 5.08, "band_gap_eV": 0.0, "states_at_fermi_level_per_eV_per_atom": 0.57, "unenhanced_sommerfeld_coefficient_mJ_per_K2_per_mol_of_atoms": 1.35, "density_g_per_cm3": 10.87, "volume_Å3_per_atom": 22.94, "magnetic_order": "none", "formation_energy_with_spin_orbit_eV_per_atom": -0.627, "band_gap_with_spin_orbit_eV": 0.0, "states_at_fermi_level_with_spin_orbit_per_eV_per_atom": 0.58, "dimensions_of_bonding": 3, "is_polar": false, "nearest_neighbours_Å": {"Hf–Sb": 2.82}, "neighbours": {"Hf1": "5 Sb (2 at 2.82, 2 at 2.91 and 1 at 3.00 Å) and 8 Hf (4 at 3.36, 2 at 3.79 and 2 at 3.81 Å)", "Hf2": "7 Sb at 2.94 to 3.10 Å and 6 Hf (3 at 3.36, 2 at 3.79 and 1 at 3.81 Å)", "Sb1": "7 Hf (2 at 2.91, 4 at 2.94 and 1 at 3.00 Å)", "Sb2": "6 Hf at 2.82 to 3.10 Å and 3 Sb (2 at 3.24 and 1 at 3.26 Å)"}, "lowest_mixture_of_other_formulas": [{"formula": "Hf5Sb3", "space_group": "I4/mcm", "share_of_atoms": 0.533, "formation_energy_eV_per_atom": -0.557, "structure_is_by_analogy": true}, {"formula": "Hf5Sb9", "space_group": "P4/n", "share_of_atoms": 0.467, "formation_energy_eV_per_atom": -0.498, "structure_is_from": "the Materials Project"}], "energy_above_that_mixture_meV_per_atom": -95}, "notes_on_the_results": {"notes": ["Another structure of this formula, one from the Materials Project in space group P2_13, lies 12 meV per atom above the crystal.", "The relaxed crystal is itself among the listed phases, one from the Materials Project, and the Materials Project or the COD lists a sample in its space group.", "No lower state came from starting with parallel or opposed spins. The first, coarse run had moments, which died in the relaxation."]}, "run_times": {"relaxation_and_ground_state": ["r²SCAN single point, 2 runs (12 atoms): 20 s (180 k-points, light settings) and 27 s (40 k-points, spin-polarised) on 4 vCPUs (AMD EPYC).", "r²SCAN single point, 9 runs: from 18 s (12 atoms, 180 k-points, spin-polarised, light settings) to 32 s (24 atoms, 90 k-points, spin-polarised, light settings) on 16 vCPUs (AMD EPYC), summing to 3.4 min.", "r²SCAN relaxation, 2 runs (12 atoms, 180 k-points, spin-polarised, 6 steps): 47 to 58 s each on 16 vCPUs (AMD EPYC).", "r²SCAN single point with band energies (12 atoms, 225 k-points, bands at 169 k-points): 25 s on 16 vCPUs (AMD EPYC).", "r²SCAN single point with density of states (12 atoms, 96 k-points, 768-point k-mesh for the density of states): 23 s on 16 vCPUs (AMD EPYC).", "r²SCAN+SOC single point with density of states (12 atoms, 96 k-points, 768-point k-mesh for the density of states): 61 s on 16 vCPUs (AMD EPYC).", "Together these used 1.9 vCPU-hours."]}}